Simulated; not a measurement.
{"material": "A free film of tetragonal (P4₂/nmc) Hf0.5Zr0.5O2 with (101) faces, 6 layers of cations thick, at its crystal's own lattice, with 2 × (H2O taken up) on each face of the cell, doped with 1 × (1 Si for Hf) in the cell", "series": ["A free film of tetragonal (P4₂/nmc) Hf0.5Zr0.5O2 with (101) faces, 6 layers of cations thick, at its crystal's own lattice, with both faces ended alike, doped with 1 × (1 Si for Hf) in the cell. What changes is the ending.", "A free film of a compound in the phase tetragonal (P4₂/nmc) with (101) faces, 6 layers of cations thick, at its crystal's own lattice, with 2 × (H2O taken up) on each face of the cell, doped with 1 × (1 Si for the host's cation) in the cell. What changes is the compound.", "A free film of Hf0.5Zr0.5O2, 6 layers of cations thick, with 4 in each, at its crystal's own lattice, with 2 × (H2O taken up) on each face of the cell, doped with 1 × (1 Si for Hf) in the cell. What changes is the phase and its face.", "A free film of tetragonal (P4₂/nmc) Hf0.5Zr0.5O2 with (101) faces, 6 layers of cations thick, at its crystal's own lattice, with 2 × (H2O taken up) on each face of the cell, doped with 1 × (a dopant's neutral group) in the cell. What changes is the dopant."], "method": "Plane-wave PAW DFT in VASP 6.6.1, with static nuclei and a 600 eV cutoff, on a neutral periodic film of Zr12Hf11SiO52H8 with 14 Å of vacuum and a dipole correction. It was cut from the crystal's r²SCAN+rVV10 structure (indexed on a cell of 3.580, 3.580 and 5.181 Å at 90.0°, 90.0° and 90.0°), with a face of 7.159 × 7.243 Å at 60.4°. Hf and Zr fill alternate planes, which cross the film. Energies are on a 1×2 k-mesh that is shifted off Γ. Levels are on a 2×2 one with Γ, which can miss a band's edge, and so are HSE06's energies, as differences from r²SCAN+rVV10's. One-shot HSE06 is HSE06's energy and levels on r²SCAN+rVV10's orbitals, without self-consistency. There is no vibrational energy, substrate or electrode. The cell has 24 cation sites, 4 in each layer, so the dopants aren't dilute. At each depth the learned potential PET-MAD, with an electrostatic term of ours, searched their sites and surroundings, from the undoped film's r²SCAN+rVV10 structure. The dopants stay in the named layers of cations, or for an anion beside them, and anything that only balances their charge may lie about a layer further. The middle is only 2 layers under a face's, so it isn't the bulk. It is both central layers, which dopants may share, so the sign of the vacuum's step there can depend on which the search took. The faces' water and hydroxyls start as in the undoped film. Their protons may move, and their O may be replaced or taken, but they weren't otherwise searched again. A vacancy is the undoped film's site that ends empty, so one at an adsorbed water's or hydroxyl's place means that this has filled the vacancy in the lattice. A dopant may also take a Zr's place, and that Zr then takes a nearby Hf's in its layer. r²SCAN+rVV10 relaxed the lowest few, with every atom free and steps from PET-MAD, and the other functionals' values are single points on the lowest that keeps the phase, or failing that the lowest. For the solution energy the undoped film takes up 1 cation of α-cristobalite and gives off 1 cation of monoclinic HfO2. By our own mark, a doped film keeps its phase if the bonds of the half of its cations that lie furthest from the dopants are, as vectors, within 0.16 Å of the undoped film's on average.", "known_errors": ["r²SCAN+rVV10's segregation energies, against 4 estimated from annealed surfaces (Y in ZrO2 and Al2O3, Ca in MgO and Mg in Al2O3): 143% off on average (our mark is 50%), and 3 are too large in size; 4 of 4 have the right sign. This missed our marks. Their trends across dopants, and the solution energies, are unchecked.", "The crystals' ionisation energies in HSE06, one-shot or self-consistent, against 9 from photoemission on oxides and GaN: 7% off on average (our mark is 10%), and 3 are too large in size; the changes between them are 71% off (mark 50%), and 24 of 27 go the right way. This missed our marks.", "A search with twice the effort, from another seed, found a lower form, by over 0.05 eV a cell, in 3 of 35 of the dopants' depths that keep their phase. The largest gain was 1.05 eV a cell, or 70% of their mean solution energy.", "With hydrogen on the faces, the levels depend on which of several nearly tied arrangements is lowest. In 33 of our first 94 watered films with several forms, those within 0.1 eV of each other differed by over 0.5 eV in the vacuum's step, and by up to 1.9 eV, or 30% of an ionisation energy.", "In PBEsol, Quantum ESPRESSO's energies for each area differ from VASP's by 1.1% on average, in 82 of our bare films.", "On average over the 306 of our bare Hf0.5Zr0.5O2 films that had both, one-shot HSE06 differs from self-consistent HSE06 by 0.2% in the energy for each area, +0.05 eV (+0.6%) in the ionisation energy and +0.13 eV (+2.4%) in the gap.", "A dopant's own empty level may be further off. One-shot gaps are wider than self-consistent ones by 10% in TiO2, 32% in CeO2, and within 5% of them in our other compounds that had both.", "A doped film often has several nearly tied forms, and which is lowest can change the vacuum's step by 1 eV, or as much as its whole size."], "thickness_at_the_crystal's_density_nm": 1.77, "segregation_energy_eV_per_Si": {"about": "The film's energy with the dopants there, over that with them in its middle.", "in the top layer": {"r²SCAN+rVV10": -0.529, "r²SCAN": -0.532, "PBEsol": -0.388, "LDA": -0.342, "one-shot HSE06": -0.548, "methods_agree_on_the_sign": "yes"}, "in the second layer": {"r²SCAN+rVV10": -0.403, "r²SCAN": -0.421, "PBEsol": -0.323, "LDA": -0.275, "one-shot HSE06": -0.416, "methods_agree_on_the_sign": "yes"}}, "about_the_edges": "Against the vacuum beside each face. The film's own edges are its last filled and first empty levels, wherever in the film they lie.", "the_undoped_film's_own_edges_eV": {"r²SCAN+rVV10": {"top": {"ionisation_energy": 6.91, "electron_affinity": 2.35}, "bottom": {"ionisation_energy": 6.61, "electron_affinity": 2.05}, "gap": 4.56}, "one-shot HSE06": {"top": {"ionisation_energy": 7.68, "electron_affinity": 1.84}, "bottom": {"ionisation_energy": 7.38, "electron_affinity": 1.54}, "gap": 5.84}}, "about_the_sites": "Coordinations are Hoppe's effective ones, with their weighted bond lengths, and charges are Bader's.", "with_the_dopants": {"in the top layer": {"search": "PET-MAD relaxed 352 starts, of which 83 left the phase, and r²SCAN+rVV10 relaxed 2. Of PET-MAD's starts, 4 came from the forms that like dopants or hosts take. The others ended +0.00 eV from this one.", "r²SCAN+rVV10_change_in_the_bonds_far_from_them_A": 0.02, "that_change_in_each_layer_from_the_top_A": [0.31, 0.16, 0.05, 0.02, 0.01, 0.02], "solution_energy_eV_per_Si": {"r²SCAN+rVV10": 0.321, "r²SCAN": 0.453, "PBEsol": 0.377, "LDA": 0.241, "one-shot HSE06": 0.585, "methods_agree_on_the_sign": "yes"}, "change_from_the_undoped_film_in_the_top's_vacuum_over_the_bottom's_eV": {"r²SCAN+rVV10": -0.21, "r²SCAN": -0.21, "PBEsol": -0.2, "LDA": -0.21}, "the_film's_own_edges_eV": {"r²SCAN+rVV10": {"top": {"ionisation_energy": 6.65, "electron_affinity": 2.2}, "bottom": {"ionisation_energy": 6.56, "electron_affinity": 2.12}, "gap": 4.45}, "one-shot HSE06": {"top": {"ionisation_energy": 7.43, "electron_affinity": 1.68}, "bottom": {"ionisation_energy": 7.34, "electron_affinity": 1.6}, "gap": 5.74}}, "r²SCAN+rVV10_sites": [{"what": "Si", "depth_under_the_top_layer_A": 0.04, "coordination": 4.0, "bond_A": 1.667, "bader_charge_e": 3.21}]}, "in the second layer": {"search": "PET-MAD relaxed 355 starts, of which 6 left the phase, and r²SCAN+rVV10 relaxed 3. Of PET-MAD's starts, 7 came from the forms that like dopants or hosts take. The others ended +0.26 and +0.30 eV from this one.", "r²SCAN+rVV10_change_in_the_bonds_far_from_them_A": 0.03, "that_change_in_each_layer_from_the_top_A": [0.21, 0.3, 0.15, 0.05, 0.02, 0.01], "solution_energy_eV_per_Si": {"r²SCAN+rVV10": 0.447, "r²SCAN": 0.564, "PBEsol": 0.442, "LDA": 0.308, "one-shot HSE06": 0.717, "methods_agree_on_the_sign": "yes"}, "change_from_the_undoped_film_in_the_top's_vacuum_over_the_bottom's_eV": {"r²SCAN+rVV10": -0.02, "r²SCAN": -0.02, "PBEsol": 0.0, "LDA": 0.0}, "the_film's_own_edges_eV": {"r²SCAN+rVV10": {"top": {"ionisation_energy": 7.11, "electron_affinity": 2.48}, "bottom": {"ionisation_energy": 6.82, "electron_affinity": 2.19}, "gap": 4.63}, "one-shot HSE06": {"top": {"ionisation_energy": 7.87, "electron_affinity": 1.95}, "bottom": {"ionisation_energy": 7.58, "electron_affinity": 1.67}, "gap": 5.91}}, "r²SCAN+rVV10_sites": [{"what": "Si", "depth_under_the_top_layer_A": 2.95, "coordination": 4.0, "bond_A": 1.678, "bader_charge_e": 3.21}]}, "in the middle": {"search": "PET-MAD relaxed 178 starts, of which 2 left the phase, and r²SCAN+rVV10 relaxed 3. Of PET-MAD's starts, 4 came from the forms that like dopants or hosts take. The others ended +0.02 and +0.04 eV from this one.", "r²SCAN+rVV10_change_in_the_bonds_far_from_them_A": 0.08, "that_change_in_each_layer_from_the_top_A": [0.07, 0.18, 0.29, 0.18, 0.07, 0.08], "solution_energy_eV_per_Si": {"r²SCAN+rVV10": 0.85, "r²SCAN": 0.985, "PBEsol": 0.765, "LDA": 0.583, "one-shot HSE06": 1.133, "methods_agree_on_the_sign": "yes"}, "change_from_the_undoped_film_in_the_top's_vacuum_over_the_bottom's_eV": {"r²SCAN+rVV10": -0.08, "r²SCAN": -0.08, "PBEsol": -0.07, "LDA": -0.07}, "the_film's_own_edges_eV": {"r²SCAN+rVV10": {"top": {"ionisation_energy": 6.87, "electron_affinity": 2.51}, "bottom": {"ionisation_energy": 6.65, "electron_affinity": 2.29}, "gap": 4.36}, "one-shot HSE06": {"top": {"ionisation_energy": 7.64, "electron_affinity": 1.98}, "bottom": {"ionisation_energy": 7.42, "electron_affinity": 1.76}, "gap": 5.66}}, "r²SCAN+rVV10_sites": [{"what": "Si", "depth_under_the_top_layer_A": 5.83, "coordination": 4.0, "bond_A": 1.688, "bader_charge_e": 3.2}]}}, "r²SCAN+rVV10_structure_with_the_dopants_in_the_top_layer": {"cell_A": [[7.159, 0.0, 0.0], [3.58, 6.297, 0.0], [0.0, 0.0, 34.0]], "fractional_positions": {"H": "0.8979 0.0683 0.7949; 0.3444 0.2021 0.7883; 0.5814 0.3044 0.7682; 0.0456 0.7984 0.7562; 0.4914 0.0151 0.2240; 0.0027 0.0151 0.2240; 0.0705 0.3686 0.2055; 0.5667 0.3763 0.2051", "O": "0.9995 0.0088 0.7737; 0.4715 0.1437 0.7723; 0.6470 0.3774 0.7541; 0.1058 0.6821 0.7353; 0.0766 0.3443 0.7255; 0.6907 0.7336 0.7254; 0.2767 0.9381 0.7078; 0.7559 0.0249 0.6964; 0.3792 0.3823 0.6913; 0.7545 0.4103 0.6849; 0.9673 0.6277 0.6651; 0.4205 0.6449 0.6507; 0.4602 0.0636 0.6491; 0.9814 0.0754 0.6456; 0.6069 0.2841 0.6129; 0.1044 0.3118 0.6114; 0.6634 0.7264 0.6051; 0.1188 0.7256 0.6040; 0.7740 0.9594 0.5688; 0.2793 0.9541 0.5687; 0.8059 0.3902 0.5607; 0.3095 0.3968 0.5585; 0.9436 0.6175 0.5260; 0.4442 0.6261 0.5256; 0.9823 0.0488 0.5170; 0.4784 0.0493 0.5169; 0.1148 0.2810 0.4821; 0.6147 0.2791 0.4819; 0.1473 0.7123 0.4737; 0.6487 0.7152 0.4731; 0.2824 0.9433 0.4392; 0.7838 0.9438 0.4387; 0.8210 0.3692 0.4301; 0.3191 0.3695 0.4299; 0.4533 0.6035 0.3955; 0.9526 0.6031 0.3949; 0.4880 0.0317 0.3862; 0.9893 0.0327 0.3858; 0.6234 0.2623 0.3532; 0.1231 0.2639 0.3520; 0.1626 0.6853 0.3430; 0.6615 0.6852 0.3429; 0.2931 0.9229 0.3071; 0.7924 0.9245 0.3071; 0.8306 0.3452 0.2962; 0.3337 0.3454 0.2962; 0.9646 0.5805 0.2643; 0.4637 0.5821 0.2634; 0.5149 0.9848 0.2519; 0.0096 0.9847 0.2518; 0.1393 0.2303 0.2174; 0.6371 0.2352 0.2159", "Zr": "0.9407 0.1442 0.7185; 0.4638 0.6032 0.7118; 0.7940 0.9334 0.6324; 0.2862 0.9370 0.6273; 0.1267 0.2605 0.5424; 0.6269 0.2509 0.5424; 0.4655 0.5794 0.4562; 0.9656 0.5781 0.4550; 0.3050 0.8993 0.3678; 0.8037 0.9024 0.3675; 0.1454 0.2188 0.2764; 0.6460 0.2176 0.2746", "Hf": "0.4592 0.0878 0.7150; 0.2927 0.4331 0.6332; 0.7881 0.4227 0.6269; 0.6303 0.7553 0.5439; 0.1265 0.7505 0.5435; 0.9680 0.0737 0.4570; 0.4682 0.0733 0.4564; 0.8104 0.3890 0.3704; 0.3101 0.3893 0.3703; 0.6554 0.6983 0.2843; 0.1560 0.6984 0.2843", "Si": "0.9494 0.5981 0.7136"}}, "run_times": ["a crystal's r²SCAN+rVV10 relaxation in VASP, with steps from PET-MAD, 2 runs (12 atoms): 246 to 473 s each on 16 vCPUs (AMD EPYC).", "a search of the faces with the learned potential PET-MAD, 4 runs (72 to 84 atoms): 333 to 1,520 s each on 16 vCPUs (AMD EPYC).", "a film's r²SCAN+rVV10 relaxation in VASP, with steps from PET-MAD, 17 runs (72 to 84 atoms): 928 to 2,332 s each on 16 vCPUs (AMD EPYC, Intel Xeon).", "a search of the dopants' sites with the learned potential PET-MAD, 10 runs (84 atoms): 247 to 474 s each on 32 vCPUs (AMD EPYC, Intel Xeon).", "a search of the dopants' sites with the learned potential PET-MAD, 6 runs (84 atoms): 88 to 196 s each on 8 vCPUs (AMD EPYC, Intel Xeon).", "a film's single points in VASP, in r²SCAN+rVV10, r²SCAN, PBEsol and the LDA, with Bader's charges by critic2, 4 runs (84 atoms): 1,374 to 2,144 s each on 16 vCPUs (AMD EPYC, Intel Xeon).", "a film's one-shot HSE06 single point in VASP, after one in r²SCAN+rVV10, 4 runs (84 atoms): 1,558 to 1,728 s each on 32 vCPUs (AMD EPYC, Intel Xeon).", "a crystal's single points in VASP, in r²SCAN+rVV10, r²SCAN, PBEsol and the LDA, with Bader's charges by critic2, 2 runs (12 atoms): 203 to 261 s each on 8 vCPUs (AMD EPYC).", "a crystal's one-shot HSE06 single point in VASP, after one in r²SCAN+rVV10, 3 runs (12 atoms): 104 to 313 s each on 8 vCPUs (AMD EPYC).", "a crystal's r²SCAN+rVV10 relaxation in VASP, with steps from PET-MAD (12 atoms): 447 s on 8 vCPUs (AMD EPYC).", "a crystal's single points in VASP, in r²SCAN+rVV10, r²SCAN, PBEsol and the LDA, with Bader's charges by critic2 (12 atoms): 176 s on 16 vCPUs (AMD EPYC)."]}